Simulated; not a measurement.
{"formula": "ZrTaNb4", "space_group": "C2/m", "property": "plasma frequency and Fermi velocity", "method": {"name": "r²SCAN", "program": "The DFT code and BoltzTraP2 26.3.1", "known_error": "In our tests on 28 metals, its plasma frequencies missed the measured ones by 13% in the median and were mostly too high, most of all in the magnets Fe and FeSn, at 1.7 and 2.6 times the measured."}, "notes": ["BoltzTraP2 interpolated the bands from 7625 irreducible k-points. The sums over the Fermi surface are at 300 K, without spin–orbit coupling. The plasma frequency is Drude's, unscreened. All electrons are taken to have one mean free path λ, which isn't calculated. Correlations that make electrons heavier are left out."], "structure": {"cell": {"a": 10.607, "b": 3.332, "c": 6.738, "beta": 109.04}, "sites": [["Zr", "2a", 0, 0, 0], ["Ta", "2c", 0, 0, 0.5], ["Nb", "4i", 0.3261, 0, 0.6541], ["Nb", "4i", 0.3267, 0, 0.1711]], "relaxed_in": "r²SCAN", "starting_structure": "a calculated one from the Alexandria database"}, "values": {"plasma_frequency_eV": 6.1, "rms_fermi_velocity_1e5_m_per_s": 4.12, "resistivity_times_mean_free_path_1e-16_ohm_m2": 5.86, "lowest_plasma_frequency_eV": 5.17, "highest_plasma_frequency_eV": 6.81, "resistivity_times_mean_free_path_along_best_axis_1e-16_ohm_m2": 4.64, "resistivity_times_mean_free_path_along_worst_axis_1e-16_ohm_m2": 8.35}, "ground_state": {"method": "r²SCAN", "program": "dft", "energy_above_hull_meV_per_atom": 54, "magnetic_order": "none"}, "notes_on_the_results": {"notes": ["The plasma frequency is 6.81 eV along b, 6.22 along c and 5.17 normal to the bc plane, with a root mean square of 6.10. On their own k-mesh, these sums have 1.58 states per eV and atom at the Fermi level.", "The resistivity times λ is 4.64 × 10⁻¹⁶ Ω m² along b, 5.67 at 3° from c and 8.35 at 3° from the normal to the bc plane, with a harmonic mean of 5.86.", "The remaining notes are on the crystal's structure and ground state.", "The crystal's relaxation began in space group P-1 with 6 atoms in the primitive cell, and ended within 0.03 Å of the higher symmetry of space group C2/m."]}, "run_times": {"this_property": ["r²SCAN single point with band energies, 11 runs (6 atoms, 420 k-points): from 9 s (bands at 320 k-points) to 20 s (bands at 1,906 k-points) on 16 vCPUs (AMD EPYC), summing to 2.9 min.", "BoltzTraP2, band interpolation and Boltzmann transport, 3 runs (6 atoms, 9 bands): from 6 s (380 irreducible k-points) to 38 s (2,858 irreducible k-points) on 4 vCPUs (AMD EPYC), summing to 53 s.", "BoltzTraP2, band interpolation and Boltzmann transport (6 atoms, 9 bands, 7,625 irreducible k-points): 1.8 min on 32 vCPUs (AMD EPYC).", "Together these used 1.8 vCPU-hours."]}}